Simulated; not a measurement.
{"formula": "Ti6Fe7Al16", "space_group": "Fm-3m", "property": "plasma frequency and Fermi velocity", "method": {"name": "r²SCAN", "program": "The DFT code and BoltzTraP2 26.3.1", "known_error": "In our tests on 28 metals, its plasma frequencies missed the measured ones by 13% in the median and were mostly too high, most of all in the magnets Fe and FeSn, at 1.7 and 2.6 times the measured."}, "notes": ["BoltzTraP2 interpolated the bands from 834 irreducible k-points. The sums over the Fermi surface are at 300 K, without spin–orbit coupling, averaged over magnetic domains. The plasma frequency is Drude's, unscreened. All electrons are taken to have one mean free path λ, which isn't calculated. Correlations that make electrons heavier are left out.", "These are the figures of the magnetic order that is given, and can change much with that order.", "The remaining notes are on the crystal's structure and ground state.", "r²SCAN puts the magnetic metals Cr, Fe and Co too low in energy beside many of their compounds, so one that has been made can seem unstable, most of all where that element is among its competing phases.", "r²SCAN can give a metal moments that are too large, or that the real one lacks, and can choose the wrong order."], "caution": "The crystal's structure or ground state is in some doubt; see the notes after the results.", "structure": {"cell": {"a": 11.856}, "sites": [["Ti", "24e", 0.2953, 0, 0], ["Fe", "4a", 0, 0, 0], ["Fe", "24d", 0, 0.25, 0.25], ["Al", "32f", 0.1188, 0.1188, 0.1188], ["Al", "32f", 0.3408, 0.3408, 0.3408]], "relaxed_in": "r²SCAN", "starting_structure": "a calculated one from the Materials Project"}, "values": {"plasma_frequency_eV": 2.04, "rms_fermi_velocity_1e5_m_per_s": 2.22, "resistivity_times_mean_free_path_1e-16_ohm_m2": 28.5, "spin_polarisation_of_current_percent": 17}, "ground_state": {"method": "r²SCAN", "program": "dft", "energy_above_hull_meV_per_atom": 51, "magnetic_order": "ferrimagnetic"}, "notes_on_the_results": {"notes": ["The mean plasma frequency is 1.56 eV for the majority spin and 1.31 eV for the minority spin, which add in squares. In these sums the two spins have 0.24 and 0.23 states per eV and atom, with root-mean-square velocities of 2.39 and 2.03 × 10⁵ m/s. With one relaxation time, the current's spin polarisation is 17%, in favour of the majority spin.", "The remaining notes are on the crystal's structure and ground state.", "A non-collinear magnetic order, of which none was calculated, is likely to be lower.", "In its magnetic order, a distortion strains the crystal by up to 0.8% and shifts atoms by up to 0.05 Å, which is averaged out in the structure that is given."]}, "run_times": {"this_property": ["r²SCAN single point with band energies, 11 runs (29 atoms, 6×6×6 k-mesh, spin-polarised): from 21 s (bands at 27 k-points) to 2.6 min (bands at 320 k-points) on 16 vCPUs, summing to 14 min.", "BoltzTraP2, band interpolation and Boltzmann transport, 5 runs (29 atoms): from 4 s (25 bands, 27 irreducible k-points) to 14 s (26 bands, 834 irreducible k-points) on 4 vCPUs (Intel Xeon), summing to 35 s.", "Together these used 3.8 vCPU-hours."]}}